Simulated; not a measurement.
{"formula": "Cu2CdO3", "space_group": "Pmmn", "property": "relaxed structure and formation energy", "method": {"name": "r²SCAN", "program": "dft", "known_error": "On oxides and halides in our tests, it missed measured formation enthalpies by 0.07 eV per atom and volumes by 1% on average. Its competing phases and elements may have used any of our builds. Put on one zero, their energies agreed within 0.13 meV per atom in nine of ten, but about one magnetic run in fifty ended in another state."}, "notes": ["The hull is built from a list of measured and predicted phases of these elements, in the same method. Most of those were relaxed by a learned potential and then loosely by DFT, which in a few left the potential's cell as it was.", "In our tests the cohesive energies of 22 transition metals missed by 0.4 eV per atom on average, and a compound carries its elements' errors in proportion.", "A label such as O1 counts that element's sites, in the structure's order.", "The formation energy is relative to fcc Cu, hcp Cd and O₂ molecules.", "Our list of phases has no other structure of this formula, so none was compared.", "The relaxed crystal is itself among the listed phases, one from the Materials Project.", "Its gap is called direct or indirect in the zone of the magnetic cell, which is twice as large as the crystal's primitive cell and folds its bands.", "r²SCAN can choose the wrong magnetic order, or give one to a crystal that really has none."], "caution": "Some of these results are doubtful; see the notes after them.", "structure": {"origin_choice": 2, "cell": {"a": 3.975, "b": 9.944, "c": 3.587}, "sites": [["Cu", "4e", 0.25, 0.5849, 0.153], ["Cd", "2a", 0.25, 0.25, 0.3292], ["O", "2b", 0.25, 0.75, 0.4189], ["O", "4e", 0.25, 0.0813, 0.887]], "relaxed_in": "r²SCAN", "before_relaxation": {"source": "a calculated one from the Materials Project", "space_group": "Pmmn", "origin_choice": 2, "cell": {"a": 4.002, "b": 9.889, "c": 3.68}, "sites": [["Cu", "4e", 0.25, 0.5849, 0.1679], ["Cd", "2a", 0.25, 0.25, 0.3036], ["O", "2b", 0.25, 0.75, 0.4394], ["O", "4e", 0.25, 0.0766, 0.8763]]}}, "values": {"formation_energy_eV_per_atom": -0.892, "energy_above_hull_meV_per_atom": 40, "cohesive_energy_eV_per_atom": 3.79, "band_gap_eV": 1.18, "gap_is_direct": false, "least_direct_gap_eV": 1.19, "density_g_per_cm3": 6.73, "volume_Å3_per_atom": 11.82, "magnetic_order": "antiferromagnetic", "kind_of_order_is_decided_in_this_method": true, "net_moment_μB_per_formula_unit": 0.0, "dimensions_of_bonding": 3, "is_polar": false, "nearest_neighbours_Å": {"Cu–O": 1.9, "Cd–O": 2.18}, "neighbours": {"Cu": "4 O (1 at 1.90, 1 at 1.91 and 2 at 1.99 Å) [CuO₄ square]", "Cd": "6 O (2 at 2.18, 2 at 2.31 and 2 at 2.61 Å)", "O1": "2 Cu at 1.90 Å (120° apart) and 2 Cd at 2.18 Å", "O2": "3 Cu (1 at 1.91 and 2 at 1.99 Å) and 2 Cd at 2.31 and 2.61 Å"}, "shortest_distances_of_other_pairs_Å": {"Cu–Cu": 2.83, "Cu–Cd": 3.1, "Cd–Cd": 3.59}, "lowest_mixture_of_other_formulas": [{"formula": "CuO", "space_group": "C2/c", "share_of_atoms": 0.667, "formation_energy_eV_per_atom": -0.771, "structure_is_from": "the Materials Project"}, {"formula": "CdO", "space_group": "Fm-3m", "share_of_atoms": 0.333, "formation_energy_eV_per_atom": -1.257, "structure_is_from": "the Materials Project"}], "energy_above_that_mixture_meV_per_atom": 40}, "notes_on_the_results": {"notes": ["DFT reaches this structure both by itself and after a learned potential has taken the relaxation's first steps. No distortion of lower symmetry was looked for, except any that an order of spins or orbitals brings, so the crystal may be unstable against one.", "Through its 4 O, Cu shares edges with 2 Cu and 2 Cd, and corners with 3 Cu (Cu–O–Cu 120 to 171°) and 4 Cd. Through its 6 O, Cd shares edges with 4 Cu and 2 Cd, and corners with 8 Cu and 2 Cd (Cd–O–Cd 131°).", "Without a U, the gap in r²SCAN of a compound with moments on an open d shell can be several times too narrow."]}, "run_times": {"relaxation_and_ground_state": ["r²SCAN single point, 28 runs: from 5 s (12 atoms, 128 k-points, light settings) to 72 s (24 atoms, 144 k-points, spin-polarised) on 4 vCPUs, summing to 12 min.", "r²SCAN relaxation, 3 runs (12 atoms, spin-polarised): from 15 s (288 k-points, 6 steps) to 57 s (270 k-points, 14 steps) on 16 vCPUs, summing to 2.1 min.", "r²SCAN relaxation, 2 runs (12 atoms, spin-polarised): 4 s (288 k-points, 5 steps) and 7 s (270 k-points, 13 steps) on one H100 GPU.", "r²SCAN relaxation, 6 runs: from 24 s (12 atoms, 100 k-points, spin-polarised, 6 steps) to 1.8 min (12 atoms, 288 k-points, spin-polarised, 6 steps) on 4 vCPUs, summing to 5.2 min.", "r²SCAN single point with band energies, 2 runs (24 atoms, 144 k-points, bands at 90 k-points, spin-polarised): 1.7 to 2.6 min each on 4 vCPUs (Intel Xeon).", "r²SCAN single point with band energies (24 atoms, 144 k-points, bands at 76 k-points, spin-polarised): 28 s on 16 vCPUs (Intel Xeon).", "r²SCAN single point with band energies (24 atoms, 144 k-points, bands at 25 k-points, spin-polarised): 3 s on one H100 GPU.", "Together these used 2.1 vCPU-hours and 15 s of an H100."]}}